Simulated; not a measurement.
{"formula": "CeCdI6", "space_group": "P-31m", "property": "electric field gradients and quadrupole couplings", "method": {"name": "r²SCAN+rVV10", "program": "dft", "known_error": "In our tests on 74 crystals, 83 quadrupole couplings of various elements lay typically 10% from the measured ones, and within 25% four times in five, though small ones can be far off."}, "notes": ["The gradients are for atoms at rest. Vzz is the tensor's principal value of largest size. A coupling is the size of eQVzz/h, for the isotope's tabulated quadrupole moment Q (Stone, IAEA, INDC(NDS)-0833, 2021).", "Spin–orbit coupling is left out, which can move the gradients at and beside Ce and I. In our tests it moved some heavy elements' by next to nothing, and Bi's in Bi₂Se₃ by over half.", "The remaining notes are on the crystal's structure and ground state.", "r²SCAN leaves the 4f electron of trivalent Ce at the Fermi level, which can make an insulator a metal. A partly filled 4f shell has several states in r²SCAN, and a calculation can end in one that is up to 0.1 eV per atom above the lowest."], "caution": "Some of these results are doubtful; see the notes after them.", "structure": {"cell": {"a": 7.285, "c": 7.203}, "sites": [["Ce", "1a", 0, 0, 0], ["Cd", "1b", 0, 0, 0.5], ["I", "6k", 0.3311, 0, 0.2532]], "relaxed_in": "r²SCAN+rVV10", "starting_structure": "a calculated one from the Alexandria database"}, "values": {"sites": {"Ce": {"Vzz_1e21_V_per_m2": null}, "Cd": {"Vzz_1e21_V_per_m2": -1.43, "asymmetry": 0.01}, "I": {"Vzz_1e21_V_per_m2": 21.6, "asymmetry": 0.93, "Vzz_axis": "at 12° to its shortest bond (to Cd)", "isotope": "127I", "quadrupole_coupling_size_MHz": 359, "highest_NQR_line_MHz": 96.2}}}, "ground_state": {"method": "r²SCAN+rVV10", "program": "dft", "energy_above_hull_meV_per_atom": 62, "magnetic_order": "none"}, "notes_on_the_results": {"notes": ["In 10²¹ V/m², Vzz comes out as −0.6 (asymmetry 0.00) at Ce. That isn't given as a value, since the f shell may be partly filled, and this calculation can't be relied on for which of its orbitals are filled.", "By Löwdin's projections, I's p orbital along the axis of Vzz holds 1.71 electrons, and the two across it 1.79 each on average. These counts move charge from anions to cations, so they compare only between sites with like neighbours, and to about 0.03 electron. In our tests an imbalance of under 0.2 electron followed the gradient poorly.", "Where the asymmetry is near 1, Vzz's sign and axis say little.", "The remaining notes are on the crystal's structure and ground state.", "The crystal's relaxation began in space group C2/m with 8 atoms in the primitive cell, and ended within 0.03 Å of the higher symmetry of space group P-31m.", "At its size, the gap in r²SCAN+rVV10 is typically 20 to 40% too narrow, by our tests, and can be under half the real one.", "Its Ce comes out tetravalent, with no moment, which is doubtful in a compound without N, O, F or Cl: in our tests Ce was trivalent in all 30 such compounds that had a gap and a measured structure, though most of their formulas ask for that. So the real crystal, if it exists, may have moments on Ce, and then a narrower gap or none, whatever the method's usual error."]}, "run_times": {"this_property": ["r²SCAN+rVV10 single point with electric field gradients (8 atoms, 5×5×5 k-mesh): 1.9 min on 4 vCPUs (Intel Xeon).", "r²SCAN+rVV10 single point (8 atoms, 5×5×5 k-mesh): 1.8 min on 4 vCPUs (Intel Xeon).", "Together these used 15 vCPU-minutes."]}}